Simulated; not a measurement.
{"formula": "C8H12BiCu2I5N4", "space_group": "P-1", "property": "refractive index and optical absorption", "method": {"name": "r²SCAN with spin–orbit coupling, by independent particles, with the shift that would give HSE06's gap without the coupling, and without excitons, local fields or phonons", "program": "dft", "known_error": "In our tests it missed 15 measured gaps of compounds of Tl, Pb or Bi by 0.4 eV on average, mostly too low, and eight refractive indices were 4% too high."}, "notes": ["Each transition is smeared by 0.1 eV, which limits how well an onset is placed.", "Local fields would lower the index and the absorption most for light polarised perpendicular to its chains.", "The remaining notes are on the crystal's structure and ground state.", "r²SCAN binds monovalent Cu in halides too weakly against divalent Cu and the metal, by 0.3 to 0.5 eV for each Cu atom in our tests against measurement. So it makes the real CuCl, CuBr and CuI unstable, and halides with less Cu too stable.", "r²SCAN+rVV10 puts Cu's and Ag's filled d levels too high, so such a compound's gap is typically 0.6 to 1.1 eV too narrow, and can close.", "With spin–orbit coupling a gap in r²SCAN+rVV10 is usually too narrow, so it needn't be nearer the real one than the gap without."], "caution": "The crystal's structure or ground state is in some doubt; see the notes after the results.", "structure": {"cell": {"a": 8.187, "b": 10.737, "c": 12.988, "alpha": 111.68, "beta": 90.55, "gamma": 90.99}, "sites": [["Bi", "2i", 0.1463, 0.3991, 0.3351], ["Cu", "2i", 0.2947, 0.6795, 0.6008], ["Cu", "2i", 0.4907, 0.1751, 0.8086], ["C", "2i", 0.0313, 0.2387, 0.7877], ["C", "2i", 0.1363, 0.7946, 0.1992], ["C", "2i", 0.2266, 0.979, 0.0147], ["C", "2i", 0.2337, 0.0317, 0.4763], ["C", "2i", 0.3181, 0.0449, 0.9547], ["C", "2i", 0.3269, 0.0649, 0.5778], ["C", "2i", 0.3781, 0.6171, 0.9116], ["C", "2i", 0.4057, 0.4763, 0.8821], ["N", "2i", 0.2722, 0.8189, 0.1905], ["N", "2i", 0.3914, 0.0962, 0.9053], ["N", "2i", 0.3985, 0.0941, 0.6605], ["N", "2i", 0.429, 0.3637, 0.859], ["H", "2i", 0.0525, 0.2223, 0.7008], ["H", "2i", 0.0553, 0.3446, 0.8368], ["H", "2i", 0.1145, 0.1775, 0.8141], ["H", "2i", 0.1517, 0.1133, 0.4821], ["H", "2i", 0.1426, 0.0495, 0.0707], ["H", "2i", 0.1577, 0.8935, 0.9562], ["H", "2i", 0.1635, 0.939, 0.461], ["H", "2i", 0.3146, 0.6335, 0.8435], ["H", "2i", 0.3151, 0.0175, 0.4069], ["H", "2i", 0.3097, 0.9445, 0.0642], ["H", "2i", 0.3043, 0.6536, 0.9859], ["H", "2i", 0.4956, 0.6713, 0.9278], ["I", "2i", 0.073, 0.8543, 0.7009], ["I", "2i", 0.105, 0.3775, 0.1021], ["I", "2i", 0.1908, 0.443, 0.5983], ["I", "2i", 0.3345, 0.6616, 0.3986], ["I", "2i", 0.4394, 0.2224, 0.2848]], "relaxed_in": "r²SCAN+rVV10", "starting_structure": "a measured one from the Crystallography Open Database"}, "values": {"refractive_index_at_long_wavelengths": 2.07, "electronic_permittivity": 4.3, "refractive_index_at_589_nm": 2.31, "refractive_index_at_589_nm_by_polarisation": {"at 4° from c": 2.17, "at 24° from b": 2.23, "at 15° from a": 2.52}, "birefringence_at_long_wavelengths": 0.108, "birefringence_at_589_nm": 0.358, "abbe_number": null, "onset_of_direct_absorption_at_1_per_μm_eV": 2.33, "onset_above_band_gap_eV": 0.04, "onset_of_direct_absorption_at_10_per_μm_eV": 2.39, "direct_absorption_at_589_nm_per_μm": 0, "efficiency_of_an_ideal_solar_cell_0.5_μm_thick_by_direct_absorption_percent": 15.4}, "ground_state": {"method": "r²SCAN+rVV10", "program": "dft", "energy_above_hull_meV_per_atom": 209, "magnetic_order": "none"}, "notes_on_the_results": {"notes": ["Every transition is moved up by 0.92 eV, which without the coupling would make the least direct gap 3.19 eV, as in HSE06. The coupling narrows r²SCAN's least direct gap by 0.86 eV, to 1.41 eV, which the shift makes 2.33 eV. It narrows r²SCAN's band gap by 0.87 eV, and the same change turns the 3.16 eV in HSE06 into 2.29 eV.", "The polarisations' onsets lie close together: their spread, from where one reaches 1 per μm to where all do, is 0.01 eV.", "Up to 9 eV, the mean ε₂, smoothed by 0.1 eV, has peaks of 1.6 at 2.4 eV, 1.2 at 3.0 eV, 3.2 at 4.2 eV and 5.0 at 5.8 eV.", "The mean index doesn't rise from 656 nm to 486, where it is 2.22 and 2.10, so it has no Abbe number.", "Sunlight (AM1.5G) offers 9.1 mA/cm² above the band gap of 2.29 eV, of which a film 500 nm thick on a mirror, with no reflection at its front, absorbs 8.4. With only the radiative loss of a perfect absorber with that gap, a film's efficiency would be 15.4%.", "Without the coupling, by the same functional and shift, absorption would reach 1 per μm at 3.19 eV, which is 0.03 eV above its band gap of 3.16 eV; the index at 589 nm would be 2.13; the Abbe number would be 11.8; a film's efficiency would be 2.8%.", "HSE06's own gap with the coupling is 2.14 eV, where this spectrum takes 2.29.", "The remaining notes are on the crystal's structure and ground state.", "Its volume ends 7% smaller than in the measured structure from which it began. The calculation leaves out thermal and zero-point expansion.", "The ground state's band edges weren't searched for again with spin–orbit coupling, so its gap with that may be too wide."]}, "run_times": {"this_property": ["r²SCAN single point, 2 runs (64 atoms): 17 s (12 k-points) and 21 s (36 k-points) on 16 vCPUs.", "r²SCAN single point with band energies, 2 runs (64 atoms, 12 k-points): 41 s (bands at 52 k-points) and 59 s (bands at 78 k-points) on 16 vCPUs.", "HSE06 single point with band energies (64 atoms, 8 k-points, bands at 6 k-points): 2.4 min on 32 vCPUs (Intel Xeon).", "r²SCAN+SOC single point with band energies (64 atoms, 12 k-points, with a search for the band edges over many further k-points): 60 s on 16 vCPUs (AMD EPYC).", "r²SCAN+SOC single point with independent-particle optics (64 atoms, 8 k-points, 64-point k-mesh for the optics, 832 bands): 10 min on 16 vCPUs (AMD EPYC).", "r²SCAN single point with independent-particle optics, 2 runs (64 atoms, 416 bands): 2.0 min (24 k-points, 12-point k-mesh for the optics, k·p interpolation between the k-points) and 2.8 min (8 k-points, 64-point k-mesh for the optics) on 16 vCPUs (Intel Xeon).", "Together these used 6.1 vCPU-hours."]}}